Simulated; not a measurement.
{"formula": "Ca2TiIr4Si3", "space_group": "P-4m2", "property": "Bader charges", "method": {"name": "r²SCAN, with Bader's analysis of the density", "program": "our DFT code", "known_error": "In our tests on over 100 crystals, our DFT code's and VASP's mean charges of an element differed by 0.01 e in the median, and by about 0.3 e at most, in perchlorates, where our DFT code's match a calculation with all the electrons."}, "notes": ["Sites are numbered by element in the order of the structure's list, and are given only where an element's atoms differ by 0.05 e or more.", "A Bader charge is not an oxidation state: in a salt it's usually smaller, and in an alloy it also counts how the atoms share the space.", "Our own script averages the atoms' charges, and gives any maximum of the density on a bond between two like atoms of a non-metal or metalloid to those atoms.", "Electrons between the atoms, as in an electride, count as an atom's unless the density has a maximum there.", "The values leave out spin–orbit coupling."], "values": {"mean_charges_e": {"Ca": 1.42, "Ti": 1.44, "Ir": -1.74, "Si": 0.9}, "charges_of_unlike_sites_e": {"Ir1": -1.53, "Ir2": -1.56, "Ir3": -1.94, "Si1": 0.61, "Si2": 1.04}, "mean_basin_volumes_Å3": {"Ca": 12.6, "Ti": 10.2, "Ir": 24.9, "Si": 12.3}}, "structure": {"cell": {"a": 4.07, "c": 10.377}, "sites": [["Ca", "2g", 0, 0.5, 0.2595], ["Ti", "1a", 0, 0, 0], ["Ir", "1c", 0.5, 0.5, 0.5], ["Ir", "1d", 0, 0, 0.5], ["Ir", "2g", 0, 0.5, 0.8604], ["Si", "1b", 0.5, 0.5, 0], ["Si", "2g", 0, 0.5, 0.6226]], "relaxed_in": "r²SCAN", "starting_structure": "a calculated one from the Alexandria database"}, "ground_state": {"method": "r²SCAN", "program": "our DFT code", "energy_above_hull_meV_per_atom": 0, "magnetic_order": "none"}, "run_times": {"this_property": ["Our DFT code, r²SCAN single point with Bader charges (10 atoms, 486 k-points): 67 s on 4 vCPUs (AMD EPYC)."]}}